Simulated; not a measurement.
{"series": "A free film of a compound in the phase monoclinic (P2₁/c) with (-101) faces, 8 layers of cations thick, at its crystal's own lattice, with 3 × (NH3 taken up) on each face of the cell", "what_changes": "the compound", "about": "These values are gathered from the members' own records, and the series may have further members that aren't given here. A pair of members is compared in the methods that have both. The methods disagree on it if two put it in opposite orders, each by more than any stated margin, and it's otherwise too close to tell if one is within that margin. Signs are counted likewise. A percentage is null where the mean size is within the margin. Agreement between methods doesn't show that they're right.", "quantities": [{"quantity": "the mean surface energy of its two faces, against free NH3 at 0 K, in J/m²", "methods_and_checks": ["Single points, in VASP unless another code is named, on r²SCAN+rVV10 structures that the learned potential PET-MAD searched, at 0 K with static nuclei. One-shot HSE06 is HSE06's energy and levels on r²SCAN+rVV10's orbitals, without self-consistency. r²SCAN+rVV10's adsorption energies of water, with no vibrations, against 10 heats measured on oxides' powders: 39% off on average (our mark is 25%), and 10 are too large in size; the changes between them are 59% off (mark 50%), and 26 of 33 go the right way. This missed our marks. r²SCAN+rVV10's adsorption energies of water and ammonia, with no vibrations, against 6 from thermal desorption off single faces of TiO2 and MgO: 24% off on average (our mark is 25%), and 5 are too large in size; the changes between them are 40% off (mark 50%), and 6 of 6 go the right way. This met our marks. r²SCAN+rVV10's surface energies with water, against 7 measured on powders: 62% off on average (our mark is 25%), and 0 are too large in size; the changes between them are 92% off (mark 50%), and 13 of 17 go the right way. This missed our marks. A search with twice the effort, from another seed, found a lower form, by over 0.02 J/m², in 3 of 34 films with an ending or moved ions that keep their phase. The largest gain was 0.09 J/m², or 8% of their mean surface energy. The records give the forms so found, but a film with no such start may have missed as much."], "members": [{"member": "HfO2", "note": "Some of its molecules are on no cation, and its levels depend on how those are turned, so they aren't compared.", "r²SCAN+rVV10": 0.333, "r²SCAN": 0.282, "PBEsol": 0.184, "LDA": 0.008, "one-shot HSE06": 0.296}, {"member": "ZrO2", "note": "The first empty level of the film lies so near the vacuum's that it may be a state of the vacuum.", "r²SCAN+rVV10": 0.308, "r²SCAN": 0.312, "PBEsol": 0.236, "LDA": -0.03, "one-shot HSE06": 0.414}, {"member": "Hf0.5Zr0.5O2", "note": "The first empty level of the film lies so near the vacuum's that it may be a state of the vacuum. The bare film that its change counts from lies on another cut of the crystal, so that change includes rearranging the film from one cut to the other.", "r²SCAN+rVV10": 0.315, "r²SCAN": 0.316, "PBEsol": 0.236, "LDA": -0.035, "one-shot HSE06": 0.417}], "agreement": {"margin": 0.02, "all methods": {"on_each_member's_sign": {"agree": 0, "disagree": 2, "too_close_to_tell": 1}, "on_each_pair's_order": {"agree": 0, "disagree": 2, "too_close_to_tell": 1}}, "r²SCAN against r²SCAN+rVV10": {"on_each_member's_sign": {"agree": 3, "disagree": 0}, "on_each_pair's_order": {"agree": 0, "disagree": 1, "too_close_to_tell": 2}, "mean_difference": -0.0153, "mean_absolute_difference_as_percent_of_the_mean_size": 5.9, "mean_absolute_difference_in_changes_between_members_as_percent_of_their_mean_size": null}, "PBEsol against r²SCAN+rVV10": {"on_each_member's_sign": {"agree": 3, "disagree": 0}, "on_each_pair's_order": {"agree": 0, "disagree": 1, "too_close_to_tell": 2}, "mean_difference": -0.1, "mean_absolute_difference_as_percent_of_the_mean_size": 31.4, "mean_absolute_difference_in_changes_between_members_as_percent_of_their_mean_size": null}, "LDA against r²SCAN+rVV10": {"on_each_member's_sign": {"agree": 0, "disagree": 2, "too_close_to_tell": 1}, "on_each_pair's_order": {"agree": 1, "disagree": 0, "too_close_to_tell": 2}, "mean_difference": -0.338, "mean_absolute_difference_as_percent_of_the_mean_size": 106.0, "mean_absolute_difference_in_changes_between_members_as_percent_of_their_mean_size": null}, "one-shot HSE06 against r²SCAN+rVV10": {"on_each_member's_sign": {"agree": 3, "disagree": 0}, "on_each_pair's_order": {"agree": 0, "disagree": 1, "too_close_to_tell": 2}, "mean_difference": 0.057, "mean_absolute_difference_as_percent_of_the_mean_size": 25.6, "mean_absolute_difference_in_changes_between_members_as_percent_of_their_mean_size": null}}}, {"quantity": "the film's energy over the compound's usual crystal, against free NH3 at 0 K, in meV per cation", "methods_and_checks": ["Single points, in VASP unless another code is named, on r²SCAN+rVV10 structures that the learned potential PET-MAD searched, at 0 K with static nuclei. One-shot HSE06 is HSE06's energy and levels on r²SCAN+rVV10's orbitals, without self-consistency. r²SCAN+rVV10's adsorption energies of water, with no vibrations, against 10 heats measured on oxides' powders: 39% off on average (our mark is 25%), and 10 are too large in size; the changes between them are 59% off (mark 50%), and 26 of 33 go the right way. This missed our marks. r²SCAN+rVV10's adsorption energies of water and ammonia, with no vibrations, against 6 from thermal desorption off single faces of TiO2 and MgO: 24% off on average (our mark is 25%), and 5 are too large in size; the changes between them are 40% off (mark 50%), and 6 of 6 go the right way. This met our marks. r²SCAN+rVV10's surface energies with water, against 7 measured on powders: 62% off on average (our mark is 25%), and 0 are too large in size; the changes between them are 92% off (mark 50%), and 13 of 17 go the right way. This missed our marks. A search with twice the effort, from another seed, found a lower form, by over 0.02 J/m², in 3 of 34 films with an ending or moved ions that keep their phase. The largest gain was 0.09 J/m², or 8% of their mean surface energy. The records give the forms so found, but a film with no such start may have missed as much."], "members": [{"member": "HfO2", "note": "Some of its molecules are on no cation, and its levels depend on how those are turned, so they aren't compared.", "r²SCAN+rVV10": 90.2, "r²SCAN": 76.3, "PBEsol": 49.7, "LDA": 2.2, "one-shot HSE06": 80.0}, {"member": "ZrO2", "note": "The first empty level of the film lies so near the vacuum's that it may be a state of the vacuum.", "r²SCAN+rVV10": 85.1, "r²SCAN": 86.0, "PBEsol": 65.1, "LDA": -8.2, "one-shot HSE06": 114.3}, {"member": "Hf0.5Zr0.5O2", "note": "The first empty level of the film lies so near the vacuum's that it may be a state of the vacuum. The bare film that its change counts from lies on another cut of the crystal, so that change includes rearranging the film from one cut to the other.", "r²SCAN+rVV10": 86.1, "r²SCAN": 86.4, "PBEsol": 64.5, "LDA": -9.6, "one-shot HSE06": 114.0}], "agreement": {"margin": 3.0, "all methods": {"on_each_member's_sign": {"agree": 0, "disagree": 2, "too_close_to_tell": 1}, "on_each_pair's_order": {"agree": 0, "disagree": 2, "too_close_to_tell": 1}}, "r²SCAN against r²SCAN+rVV10": {"on_each_member's_sign": {"agree": 3, "disagree": 0}, "on_each_pair's_order": {"agree": 0, "disagree": 2, "too_close_to_tell": 1}, "mean_difference": -4.23, "mean_absolute_difference_as_percent_of_the_mean_size": 5.8, "mean_absolute_difference_in_changes_between_members_as_percent_of_their_mean_size": 290.2}, "PBEsol against r²SCAN+rVV10": {"on_each_member's_sign": {"agree": 3, "disagree": 0}, "on_each_pair's_order": {"agree": 0, "disagree": 2, "too_close_to_tell": 1}, "mean_difference": -27.4, "mean_absolute_difference_as_percent_of_the_mean_size": 31.4, "mean_absolute_difference_in_changes_between_members_as_percent_of_their_mean_size": 402.0}, "LDA against r²SCAN+rVV10": {"on_each_member's_sign": {"agree": 0, "disagree": 2, "too_close_to_tell": 1}, "on_each_pair's_order": {"agree": 2, "disagree": 0, "too_close_to_tell": 1}, "mean_difference": -92.3, "mean_absolute_difference_as_percent_of_the_mean_size": 106.0, "mean_absolute_difference_in_changes_between_members_as_percent_of_their_mean_size": 151.0}, "one-shot HSE06 against r²SCAN+rVV10": {"on_each_member's_sign": {"agree": 3, "disagree": 0}, "on_each_pair's_order": {"agree": 0, "disagree": 2, "too_close_to_tell": 1}, "mean_difference": 15.6, "mean_absolute_difference_as_percent_of_the_mean_size": 25.7, "mean_absolute_difference_in_changes_between_members_as_percent_of_their_mean_size": 772.5}}}, {"quantity": "the film's gap, in eV", "methods_and_checks": ["Single points, in VASP unless another code is named, on r²SCAN+rVV10 structures that the learned potential PET-MAD searched, at 0 K with static nuclei. One-shot HSE06 is HSE06's energy and levels on r²SCAN+rVV10's orbitals, without self-consistency. The crystals' ionisation energies in HSE06, one-shot or self-consistent, against 9 from photoemission on oxides and GaN: 7% off on average (our mark is 10%), and 3 are too large in size; the changes between them are 71% off (mark 50%), and 24 of 27 go the right way. This missed our marks. A search with twice the effort, from another seed, found a lower form, by over 0.02 J/m², in 3 of 34 films with an ending or moved ions that keep their phase. The largest gain was 0.09 J/m², or 8% of their mean surface energy. The records give the forms so found, but a film with no such start may have missed as much. With hydrogen on the faces, the levels depend on which of several nearly tied arrangements is lowest. In 33 of our first 94 watered films with several forms, those within 0.1 eV of each other differed by over 0.5 eV in the vacuum's step, and by up to 1.9 eV, or 30% of an ionisation energy. One-shot gaps are wider than self-consistent ones by 10% in TiO2, 32% in CeO2, and within 5% of them in our other compounds that had both."], "members": [{"member": "HfO2", "note": "Some of its molecules are on no cation, and its levels depend on how those are turned, so they aren't compared."}, {"member": "ZrO2", "note": "The first empty level of the film lies so near the vacuum's that it may be a state of the vacuum.", "r²SCAN+rVV10": 3.77, "one-shot HSE06": 4.43}, {"member": "Hf0.5Zr0.5O2", "note": "The first empty level of the film lies so near the vacuum's that it may be a state of the vacuum. The bare film that its change counts from lies on another cut of the crystal, so that change includes rearranging the film from one cut to the other.", "r²SCAN+rVV10": 3.68, "one-shot HSE06": 4.35}], "agreement": {"margin": 0.05, "one-shot HSE06 against r²SCAN+rVV10": {"on_each_member's_sign": {"agree": 2, "disagree": 0}, "on_each_pair's_order": {"agree": 1, "disagree": 0}, "mean_difference": 0.665, "mean_absolute_difference_as_percent_of_the_mean_size": 17.9, "mean_absolute_difference_in_changes_between_members_as_percent_of_their_mean_size": 11.1}}}, {"quantity": "the crystal's ionisation energy through the film's faces, as their mean, in eV", "methods_and_checks": ["Single points, in VASP unless another code is named, on r²SCAN+rVV10 structures that the learned potential PET-MAD searched, at 0 K with static nuclei. One-shot HSE06 is HSE06's energy and levels on r²SCAN+rVV10's orbitals, without self-consistency. The crystals' ionisation energies in HSE06, one-shot or self-consistent, against 9 from photoemission on oxides and GaN: 7% off on average (our mark is 10%), and 3 are too large in size; the changes between them are 71% off (mark 50%), and 24 of 27 go the right way. This missed our marks. A search with twice the effort, from another seed, found a lower form, by over 0.02 J/m², in 3 of 34 films with an ending or moved ions that keep their phase. The largest gain was 0.09 J/m², or 8% of their mean surface energy. The records give the forms so found, but a film with no such start may have missed as much. With hydrogen on the faces, the levels depend on which of several nearly tied arrangements is lowest. In 33 of our first 94 watered films with several forms, those within 0.1 eV of each other differed by over 0.5 eV in the vacuum's step, and by up to 1.9 eV, or 30% of an ionisation energy. One-shot gaps are wider than self-consistent ones by 10% in TiO2, 32% in CeO2, and within 5% of them in our other compounds that had both."], "members": [{"member": "HfO2", "note": "Some of its molecules are on no cation, and its levels depend on how those are turned, so they aren't compared."}, {"member": "ZrO2", "note": "The first empty level of the film lies so near the vacuum's that it may be a state of the vacuum.", "r²SCAN+rVV10": 4.35, "one-shot HSE06": 5.08}, {"member": "Hf0.5Zr0.5O2", "note": "The first empty level of the film lies so near the vacuum's that it may be a state of the vacuum. The bare film that its change counts from lies on another cut of the crystal, so that change includes rearranging the film from one cut to the other.", "r²SCAN+rVV10": 4.25, "one-shot HSE06": 4.99}], "agreement": {"margin": 0.05, "one-shot HSE06 against r²SCAN+rVV10": {"on_each_member's_sign": {"agree": 2, "disagree": 0}, "on_each_pair's_order": {"agree": 1, "disagree": 0}, "mean_difference": 0.735, "mean_absolute_difference_as_percent_of_the_mean_size": 17.1, "mean_absolute_difference_in_changes_between_members_as_percent_of_their_mean_size": 10.0}}}, {"quantity": "the energy of the change from the bare film, against free NH3 at 0 K, in eV for each (NH3 taken up)", "methods_and_checks": ["Single points, in VASP unless another code is named, on r²SCAN+rVV10 structures that the learned potential PET-MAD searched, at 0 K with static nuclei. One-shot HSE06 is HSE06's energy and levels on r²SCAN+rVV10's orbitals, without self-consistency. r²SCAN+rVV10's adsorption energies of water, with no vibrations, against 10 heats measured on oxides' powders: 39% off on average (our mark is 25%), and 10 are too large in size; the changes between them are 59% off (mark 50%), and 26 of 33 go the right way. This missed our marks. r²SCAN+rVV10's adsorption energies of water and ammonia, with no vibrations, against 6 from thermal desorption off single faces of TiO2 and MgO: 24% off on average (our mark is 25%), and 5 are too large in size; the changes between them are 40% off (mark 50%), and 6 of 6 go the right way. This met our marks. r²SCAN+rVV10's surface energies with water, against 7 measured on powders: 62% off on average (our mark is 25%), and 0 are too large in size; the changes between them are 92% off (mark 50%), and 13 of 17 go the right way. This missed our marks. A search with twice the effort, from another seed, found a lower form, by over 0.02 J/m², in 3 of 34 films with an ending or moved ions that keep their phase. The largest gain was 0.09 J/m², or 8% of their mean surface energy. The records give the forms so found, but a film with no such start may have missed as much."], "members": [{"member": "HfO2", "note": "Some of its molecules are on no cation, and its levels depend on how those are turned, so they aren't compared.", "r²SCAN+rVV10": -1.095, "r²SCAN": -0.963, "PBEsol": -0.947, "LDA": -1.231, "one-shot HSE06": -0.849}, {"member": "ZrO2", "note": "The first empty level of the film lies so near the vacuum's that it may be a state of the vacuum.", "r²SCAN+rVV10": -0.991, "r²SCAN": -0.849, "PBEsol": -0.814, "LDA": -1.138, "one-shot HSE06": -0.702}, {"member": "Hf0.5Zr0.5O2", "note": "The first empty level of the film lies so near the vacuum's that it may be a state of the vacuum. The bare film that its change counts from lies on another cut of the crystal, so that change includes rearranging the film from one cut to the other.", "r²SCAN+rVV10": -1.029, "r²SCAN": -0.883, "PBEsol": -0.85, "LDA": -1.176, "one-shot HSE06": -0.727}], "agreement": {"margin": 0.03, "all methods": {"on_each_member's_sign": {"agree": 3, "disagree": 0}, "on_each_pair's_order": {"agree": 2, "disagree": 0, "too_close_to_tell": 1}}, "r²SCAN against r²SCAN+rVV10": {"on_each_member's_sign": {"agree": 3, "disagree": 0}, "on_each_pair's_order": {"agree": 3, "disagree": 0}, "mean_difference": 0.14, "mean_absolute_difference_as_percent_of_the_mean_size": 13.5, "mean_absolute_difference_in_changes_between_members_as_percent_of_their_mean_size": 13.5}, "PBEsol against r²SCAN+rVV10": {"on_each_member's_sign": {"agree": 3, "disagree": 0}, "on_each_pair's_order": {"agree": 3, "disagree": 0}, "mean_difference": 0.168, "mean_absolute_difference_as_percent_of_the_mean_size": 16.2, "mean_absolute_difference_in_changes_between_members_as_percent_of_their_mean_size": 29.8}, "LDA against r²SCAN+rVV10": {"on_each_member's_sign": {"agree": 3, "disagree": 0}, "on_each_pair's_order": {"agree": 3, "disagree": 0}, "mean_difference": -0.143, "mean_absolute_difference_as_percent_of_the_mean_size": 13.8, "mean_absolute_difference_in_changes_between_members_as_percent_of_their_mean_size": 10.6}, "one-shot HSE06 against r²SCAN+rVV10": {"on_each_member's_sign": {"agree": 3, "disagree": 0}, "on_each_pair's_order": {"agree": 2, "disagree": 0, "too_close_to_tell": 1}, "mean_difference": 0.279, "mean_absolute_difference_as_percent_of_the_mean_size": 26.9, "mean_absolute_difference_in_changes_between_members_as_percent_of_their_mean_size": 53.8}}}, {"quantity": "the mean surface stress, in N/m", "methods_and_checks": ["Single points, in VASP unless another code is named, on r²SCAN+rVV10 structures that the learned potential PET-MAD searched, at 0 K with static nuclei. One-shot HSE06 is HSE06's energy and levels on r²SCAN+rVV10's orbitals, without self-consistency. It hasn't been checked against measurements. A search with twice the effort, from another seed, found a lower form, by over 0.02 J/m², in 3 of 34 films with an ending or moved ions that keep their phase. The largest gain was 0.09 J/m², or 8% of their mean surface energy. The records give the forms so found, but a film with no such start may have missed as much."], "members": [{"member": "HfO2", "note": "Some of its molecules are on no cation, and its levels depend on how those are turned, so they aren't compared.", "r²SCAN+rVV10": 1.59}, {"member": "ZrO2", "note": "The first empty level of the film lies so near the vacuum's that it may be a state of the vacuum.", "r²SCAN+rVV10": 0.38}, {"member": "Hf0.5Zr0.5O2", "note": "The first empty level of the film lies so near the vacuum's that it may be a state of the vacuum. The bare film that its change counts from lies on another cut of the crystal, so that change includes rearranging the film from one cut to the other.", "r²SCAN+rVV10": 0.36}]}]}